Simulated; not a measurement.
{"formula": "Co3Sn2", "space_group": "R-3m", "property": "magnetic moments under pressure", "method": {"name": "r²SCAN, from cells of slightly less and more volume with the shape and atoms relaxed, at 0 K", "program": "dft", "known_error": "In our tests of r²SCAN on three strongly magnetic metals, the net moment's fall with pressure was within 12% of the measured one in two of them, but three times too small in YFe₂, and in 29 crystals whose d ln m/d ln V was 1 or more, another meta-GGA found no magnetic order in half, and typically differed by a factor of two in the rest."}, "notes": ["The values leave out spin–orbit coupling.", "The remaining notes are on the crystal's structure and ground state.", "r²SCAN puts the magnetic metals Cr, Fe and Co too low in energy beside many of their compounds, so one that has been made can seem unstable, most of all where that element is among its competing phases. r²SCAN puts grey tin, the reference for Sn, about 0.1 eV per atom too far below white tin, the metal (against the real difference in Mehl et al., arXiv:2010.07168). So a metal's formation energy can be about 0.1 eV too high for each Sn atom, as our fit to measured intermetallics also finds, with a wide scatter. That changes its energy above the hull only where elemental Sn is a competing phase.", "r²SCAN can give a metal moments that are too large, or that the real one lacks, and can choose the wrong order."], "caution": "The crystal's structure or ground state is in some doubt; see the notes after the results.", "structure": {"cell": {"a": 5.304, "c": 19.404}, "sites": [["Co", "18h", 0.1627, 0.8373, 0.4462], ["Sn", "6c", 0, 0, 0.1055], ["Sn", "6c", 0, 0, 0.3331]], "relaxed_in": "r²SCAN", "starting_structure": "a guess, made by putting other elements into another crystal's structure, and relaxing or resizing it with learned potentials"}, "values": {"log_moment_slope_with_log_volume": 0.72, "hydrostatic_bulk_modulus_GPa": 109}, "ground_state": {"method": "r²SCAN", "program": "dft", "energy_above_hull_meV_per_atom": 111, "magnetic_order": "ferromagnetic", "kind_of_order_is_decided_in_this_method": false}, "notes_on_the_results": {"notes": ["With 2% less and more volume (steps of 0.02 in ln V), and the shape and atoms relaxed, in the same magnetic order, the pressure changes by +2.26 and −2.11 GPa, which is a bulk modulus of 109 GPa. Each 1% of volume changes a by 0.31% and c by 0.39%.", "The integral of the spin density's size, which is 1.05 μB per atom, changes by −1.58% when squeezed and by +1.28% when stretched, so d ln m/d ln V is 0.72. The net moment changes by −0.074 and +0.053 μB per formula unit.", "The remaining notes are on the crystal's structure and ground state.", "Another structure of this formula, one from the Materials Project in space group Pnma, lies 14 meV per atom below the crystal.", "The magnetic order is undecided, since the lowest states are too close to rank with confidence."]}, "run_times": {"this_property": ["r²SCAN relaxation in a fixed cell, 5 runs (10 atoms, 675 k-points, spin-polarised): from 18 s (1 step) to 34 s (4 steps) on 16 vCPUs (AMD EPYC), summing to 2.1 min."]}}